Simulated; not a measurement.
{"series": "Ca in conducting nitrides, on a metal's site", "what_changes": "the host", "about": "These values are gathered from the members' own records, and the series may have further members that aren't given here. A pair of members is compared in the methods that have both. The methods disagree on it if two put it in opposite orders, each by more than any stated margin, and it's otherwise too close to tell if one is within that margin. Signs are counted likewise. A percentage is null where the mean size is within the margin. Agreement between methods doesn't show that they're right.", "quantities": [{"quantity": "the solution energy from the guest's element, with the replaced atom going to its own pure element, in eV", "methods_and_checks": ["Calculated in the DFT code at 0 K, at r²SCAN's structures, which began from a learned potential's search. The other methods are single points. These solution energies haven't been checked against measurements."], "members": [{"member": "TiN (Ti site)", "r²SCAN": 2.22, "PBEsol": 2.4, "RPBE": 2.25, "optB86b-vdW": 2.17}, {"member": "Ti₂AlN (Al site)", "r²SCAN": 3.02, "PBEsol": 2.78, "RPBE": 2.88, "optB86b-vdW": 2.72}, {"member": "Ti₂AlN (Ti site)", "r²SCAN": 2.68, "PBEsol": 2.63, "RPBE": 2.56, "optB86b-vdW": 2.43}, {"member": "Ti₂N (Ti site)", "r²SCAN": 3.04, "PBEsol": 3.04, "RPBE": 2.95, "optB86b-vdW": 2.85}, {"member": "ordered Ti₂CN (Ti site)", "r²SCAN": 3.57, "PBEsol": 3.69, "RPBE": 3.55, "optB86b-vdW": 3.44}, {"member": "V₂N (V site)", "r²SCAN": 3.18, "PBEsol": 3.12, "RPBE": 3.1, "optB86b-vdW": 2.91}, {"member": "hexagonal VN (V site)", "note": "Its own record lists a doubt.", "r²SCAN": 4.76, "PBEsol": 4.99, "RPBE": 4.7, "optB86b-vdW": 4.68}, {"member": "ZrN (Zr site)", "r²SCAN": 0.71, "PBEsol": 1.07, "RPBE": 0.96, "optB86b-vdW": 0.84}, {"member": "Nb₂N (Nb site)", "r²SCAN": 1.55, "PBEsol": 1.6, "RPBE": 1.68, "optB86b-vdW": 1.44}, {"member": "Nb₄N₃ (Nb site)", "r²SCAN": 0.32, "PBEsol": 0.56, "RPBE": 0.54, "optB86b-vdW": 0.33}, {"member": "hexagonal NbN (Nb site)", "note": "Its own record lists a doubt.", "r²SCAN": 2.57, "PBEsol": 2.49, "RPBE": 2.59, "optB86b-vdW": 2.35}, {"member": "orthorhombic MoN (Mo site)", "note": "Its own record lists a doubt.", "r²SCAN": -0.07, "PBEsol": -0.06, "RPBE": 0.01, "optB86b-vdW": -0.24}, {"member": "tetragonal Mo₂N (Mo site)", "note": "Its own record lists a doubt.", "r²SCAN": -0.52, "PBEsol": -0.24, "RPBE": -0.28, "optB86b-vdW": -0.46}, {"member": "HfN (Hf site)", "r²SCAN": 0.27, "PBEsol": 0.63, "RPBE": 0.45, "optB86b-vdW": 0.38}, {"member": "Ta₂N (Ta site)", "r²SCAN": 1.49, "PBEsol": 1.47, "RPBE": 1.55, "optB86b-vdW": 1.31}, {"member": "Ta₄N₅ (Ta site)", "r²SCAN": 0.4, "PBEsol": 0.96, "RPBE": 0.71, "optB86b-vdW": 0.62}, {"member": "Ta₅N₆ (Ta site)", "note": "Its own record lists a doubt.", "r²SCAN": -0.84, "PBEsol": -0.41, "RPBE": -0.56, "optB86b-vdW": -0.68}, {"member": "ordered Ta₄N₃ (Ta site)", "note": "Its own record lists a doubt.", "r²SCAN": -0.19, "PBEsol": 0.1, "RPBE": 0.03, "optB86b-vdW": -0.16}, {"member": "ε-TaN (Ta site)", "note": "Its own record lists a doubt.", "r²SCAN": 0.52, "PBEsol": 0.58, "RPBE": 0.56, "optB86b-vdW": 0.36}, {"member": "θ-TaN (Ta site)", "note": "Its own record lists a doubt.", "r²SCAN": 2.87, "PBEsol": 2.78, "RPBE": 2.78, "optB86b-vdW": 2.6}, {"member": "NbO-type WN (W site)", "r²SCAN": 2.51, "PBEsol": 2.7, "RPBE": 2.57, "optB86b-vdW": 2.39}, {"member": "tetragonal W₂N (W site)", "note": "Its own record lists a doubt.", "r²SCAN": -0.56, "PBEsol": -0.57, "RPBE": -0.47, "optB86b-vdW": -0.71}], "agreement": {"margin": 0.05, "all methods": {"on_each_member's_sign": {"agree": 20, "disagree": 1, "too_close_to_tell": 1}, "on_each_pair's_order": {"agree": 219, "disagree": 6, "too_close_to_tell": 6}}, "PBEsol against r²SCAN": {"on_each_member's_sign": {"agree": 21, "disagree": 1}, "on_each_pair's_order": {"agree": 220, "disagree": 5, "too_close_to_tell": 6}, "mean_difference": 0.128, "mean_absolute_difference_as_percent_of_the_mean_size": 10.3, "mean_absolute_difference_in_changes_between_members_as_percent_of_their_mean_size": 12.5}, "RPBE against r²SCAN": {"on_each_member's_sign": {"agree": 20, "disagree": 0, "too_close_to_tell": 2}, "on_each_pair's_order": {"agree": 222, "disagree": 1, "too_close_to_tell": 8}, "mean_difference": 0.0732, "mean_absolute_difference_as_percent_of_the_mean_size": 7.4, "mean_absolute_difference_in_changes_between_members_as_percent_of_their_mean_size": 8.8}, "optB86b-vdW against r²SCAN": {"on_each_member's_sign": {"agree": 22, "disagree": 0}, "on_each_pair's_order": {"agree": 221, "disagree": 2, "too_close_to_tell": 8}, "mean_difference": -0.0877, "mean_absolute_difference_as_percent_of_the_mean_size": 8.9, "mean_absolute_difference_in_changes_between_members_as_percent_of_their_mean_size": 9.5}}}, {"quantity": "the migration barrier of the guest and a vacancy as a pair, along the easiest direction, in eV"}, {"quantity": "the activation energy at a fixed concentration of vacancies, in eV"}, {"quantity": "the binding energy of the lowest pair of the guest and a vacancy, positive where they attract, in eV"}]}